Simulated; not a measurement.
{"formula": "Mg30FeSnO32", "space_group": "P4/mmm", "property": "Mössbauer parameters", "of": {"nucleus": "119Sn"}, "method": {"name": "r²SCAN", "program": "dft", "known_error": "In our tests its isomer shifts missed 27 measured ones by 0.12 mm/s on average, and its splittings were typically a quarter off, and too large for tin(II)."}, "notes": ["The parameters are for atoms at rest. Velocities are for the γ ray of 23.87 keV. They are calculated without the U, on the structure and in the magnetic order that r²SCAN+U gave.", "The hyperfine field rests on the calculated magnetic order, leaves out its orbital and dipolar parts, and isn't given as a value. At Sb in Pd₂MnSb it was 15% too large (Phys. Rev. C 13, OSTI 7362589).", "The isomer shift is against CaSnO₃ or SnO₂, from the density at the nucleus by a straight line that is fitted to the measured shifts of 27 sites. How well it ranks similar crystals hasn't been tested.", "The values leave out spin–orbit coupling.", "The remaining notes are on the crystal's structure and ground state.", "In our tests on oxides, the gap in r²SCAN with a U missed measured ones by 0.5 eV on average, and was about as often too wide as too narrow.", "r²SCAN+U can choose the wrong magnetic order, or give one to a crystal that really has none."], "caution": "The crystal's structure or ground state is in some doubt; see the notes after the results.", "structure": {"cell": {"a": 8.515, "c": 8.487}, "sites": [["Mg", "1a", 0, 0, 0], ["Mg", "1b", 0, 0, 0.5], ["Mg", "2e", 0, 0.5, 0.5], ["Mg", "2f", 0, 0.5, 0], ["Mg", "4j", 0.25, 0.25, 0], ["Mg", "4k", 0.2455, 0.2455, 0.5], ["Mg", "8s", 0.2492, 0, 0.2492], ["Mg", "8t", 0.2438, 0.5, 0.2457], ["Fe", "1c", 0.5, 0.5, 0], ["Sn", "1d", 0.5, 0.5, 0.5], ["O", "2g", 0, 0, 0.2495], ["O", "2h", 0.5, 0.5, 0.2304], ["O", "4i", 0, 0.5, 0.2479], ["O", "4l", 0.2482, 0, 0], ["O", "4m", 0.2465, 0, 0.5], ["O", "4n", 0.2396, 0.5, 0], ["O", "4o", 0.2297, 0.5, 0.5], ["O", "8r", 0.2506, 0.2506, 0.2503]], "relaxed_in": "r²SCAN+U (U = 2.5 eV on Fe)", "starting_structure": "a calculated one from the Materials Project"}, "values": {"sites": {"Sn": {"isomer_shift_mm_per_s": 4.21, "quadrupole_splitting_mm_per_s": 0, "contact_hyperfine_field_T": null}}}, "ground_state": {"method": "r²SCAN+U", "program": "dft", "energy_above_hull_meV_per_atom": 65, "magnetic_order": "antiferromagnetic"}, "notes_on_the_results": {"notes": ["At Sn the calculation gives a contact hyperfine field of zero.", "By Löwdin's projections, Sn's valence shell holds 1.79 s and 1.59 p electrons. These counts move charge from anions to cations, so they compare only between sites with like neighbours, and to about 0.03 electron. In a few test crystals an s electron was worth about +3.6 mm/s of shift, and a p electron −0.4.", "The remaining notes are on the crystal's structure and ground state.", "The lowest calculated mixture of competing phases rests on the fitted energy of Fe, with which that metal's compounds are usually off by 0.1 eV for each of its atoms, and seldom by over 0.3. Alloys and other metal-rich compounds of Fe are left out in r²SCAN+U, and one of them might lower the mixture.", "The electrons with a U may settle in several states, and this is the lowest that a search found in this cell."]}, "run_times": {"this_property": ["r²SCAN single point, 3 runs (128 atoms, spin-polarised): from 2.7 min to 6.1 min (both of those: 3×3×3 k-mesh) on 16 vCPUs (Intel Xeon), summing to 12 min.", "r²SCAN single point with electric field gradients (128 atoms, 3×3×3 k-mesh, spin-polarised): 1.8 min on 16 vCPUs (Intel Xeon).", "Together these used 3.6 vCPU-hours."]}}